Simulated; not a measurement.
{"material": "amorphous ScYO₃ on monolayer WSe₂", "family": "amorphous insulators on monolayer channels", "design": {"channel": "WSe2", "host": "Sc", "guest": "Y", "share": 0.5, "nitrogen": 0}, "what": "one periodic stack of amorphous ScYO₃ and monolayer WSe₂, with two interfaces", "formula": "Sc24W12Y24H8O76Se24", "method": "A stack is periodic, with one perfect trigonal prismatic sheet of 12 formula units between the two faces of a film of the insulator. The film was melted and quenched alone by the learned potential PET-MAD, with every mass set to 25 u, and four hydrogens on each face, which extra anions balance (two H₂O in an oxide). Restraints kept it within 21 Å, the anions apart, and each hydrogen on an anion near its face. That potential, with D3's dispersion, laid the sheet on the film and set the stack's height. Then r²SCAN+rVV10 relaxed its atoms for up to about eight steps at Γ, and r²SCAN at one other k-point lined up the sheet and the film's middle by the potentials at their atoms. The insulator's edges are medians over 6 cells of the glass alone, which PET-MAD quenched and r²SCAN relaxed. They are from PBE0 with 1/ε∞ of exact exchange, in one snapshot of PET-MAD's zero-point and 300 K vibrations. The sheet is cut from the 2H crystal, as r²SCAN+rVV10 relaxes that. Its edges are the free sheet's in HSE06, each moved as spin–orbit coupling moves r²SCAN's. The code is our DFT code, but for the crystal, the spin–orbit shifts and the glass's ε∞, which are VASP's.", "check_against_measurements": {"summary": "This method failed its check, against 20 barriers for holes by photoemission on MoS₂ and WS₂ of one or more layers. A change of insulator was 1.31 eV off (root mean square), where 0.5 was allowed and predicting no change gives 1.28. The values were 1.0 eV off, and the worst, one each of TiO₂ and ZnO, 2.5 eV. Three changes of channel on silica were 0.95 eV off, against 0.57. Six conduction edges by internal photoemission were from 0.4 eV too low to 1.4 eV too high. These figures are from before hydrogen was tethered to the anions in the melt. The channel's gap, which the barrier for electrons subtracts, is unchecked, as are the density, the permittivity and the bonds.", "properties": {}}, "caveats": ["The barriers rest on the dipoles of the film's faces, which the potential and the assumed amount of hydrogen set, and the standard errors leave that out. The potential feels no long-range field, and nothing keeps a film unpolarised. So a stack's barriers are for the film's middle, between faces whose own can differ by 2 eV. An insulator that is grown on a sheet may meet it quite differently, and its screening of the sheet's gap isn't included.", "A stack has a gap if r²SCAN gives it over 0.3 eV at its one k-point. The others are averaged in, and the mean is unsound if they are the majority.", "By our own rule, a cell is partly crystallised if its cations' strongest Bragg peak is over half a perfect crystal's. Glassy ones have 0.15 to 0.4 of it, and some lie between.", "The hybrid's gaps of these glasses can miss those of real films by about 2 eV either way. Silica's is 9.9 eV against a measured 8.9 (Afanas'ev and Stesmans, 2000).", "The quick quench leaves defects in some films, such as molecules of water, or silicon with under four anions."], "this_stack": {"electron_barrier_ev": 2.234, "hole_barrier_ev": 1.88, "r2scan_gap_at_one_k_point_ev": 2.143}, "mean_of_all_stacks": {"electron_barrier_ev": 2.62, "hole_barrier_ev": 1.496, "percent_with_a_gap": 100.0}, "partly_crystallised": false, "strongest_bragg_peak_of_the_cations": 0.293, "closest_pair_across_without_hydrogen": {"atoms": "Se–O", "angstrom": 3.05}, "hydrogens_on_no_anion": 0, "oxygens_with_two_or_more_hydrogens": 0, "quench_ps": 14.7, "structure_from_learned_potential": {"lattice_angstrom": [[11.424, 0.0, 0.0], [-5.712, 9.894, 0.0], [0.0, 0.0, 25.195]], "sites_fractional": [["W", 0.1518, 0.6391, 0.0617], ["Se", 0.8174, 0.3031, 0.9947], ["Se", 0.8169, 0.303, 0.1277], ["W", 0.3187, 0.9695, 0.0617], ["Se", 0.9855, 0.6366, 0.9954], ["Se", 0.9844, 0.6358, 0.1279], ["W", 0.1517, 0.1369, 0.0617], ["Se", 0.8189, 0.8032, 0.9956], ["Se", 0.8175, 0.8025, 0.1275], ["W", 0.3214, 0.4688, 0.0614], ["Se", 0.9847, 0.135, 0.9952], ["Se", 0.9843, 0.1354, 0.1282], ["W", 0.4851, 0.8042, 0.0615], ["Se", 0.1497, 0.4664, 0.9989], ["Se", 0.1504, 0.4674, 0.1246], ["W", 0.4852, 0.3037, 0.0612], ["Se", 0.1515, 0.9695, 0.9964], ["Se", 0.1519, 0.9698, 0.1278], ["W", 0.6514, 0.6363, 0.0613], ["Se", 0.3183, 0.3023, 0.9949], ["Se", 0.3193, 0.3031, 0.1278], ["W", 0.8183, 0.9699, 0.0616], ["Se", 0.4846, 0.6375, 0.9954], ["Se", 0.4851, 0.637, 0.1275], ["W", 0.6518, 0.1363, 0.0612], ["Se", 0.3182, 0.8032, 0.9953], ["Se", 0.3186, 0.8033, 0.128], ["W", 0.8182, 0.47, 0.0614], ["Se", 0.4847, 0.1362, 0.9953], ["Se", 0.4857, 0.1373, 0.1273], ["W", 0.9848, 0.8026, 0.0618], ["Se", 0.6519, 0.4701, 0.9949], ["Se", 0.652, 0.4701, 0.1274], ["W", 0.9797, 0.2974, 0.0615], ["Se", 0.6521, 0.97, 0.9951], ["Se", 0.6516, 0.9704, 0.1276], ["Y", 0.2317, 0.9412, 0.5735], ["Y", 0.8795, 0.8824, 0.5472], ["O", 0.4985, 0.5336, 0.4227], ["Sc", 0.6077, 0.658, 0.6206], ["Y", 0.6916, 0.3433, 0.818], ["O", 0.0529, 0.4251, 0.4734], ["Y", 0.7917, 0.527, 0.3156], ["Y", 0.9202, 0.4267, 0.6804], ["O", 0.2854, 0.4751, 0.803], ["Sc", 0.9589, 0.4397, 0.5422], ["O", 0.6217, 0.4883, 0.792], ["Sc", 0.5185, 0.7896, 0.7046], ["Y", 0.3779, 0.3524, 0.5673], ["Sc", 0.3006, 0.6255, 0.5908], ["O", 0.2276, 0.9977, 0.7612], ["Sc", 0.8566, 0.8615, 0.3828], ["O", 0.614, 0.3787, 0.525], ["O", 0.6695, 0.661, 0.5406], ["O", 0.0429, 0.6608, 0.6809], ["O", 0.0023, 0.2855, 0.6775], ["O", 0.8288, 0.4329, 0.6031], ["O", 0.7844, 0.7146, 0.3309], ["O", 0.898, 0.235, 0.5471], ["Sc", 0.7663, 0.555, 0.5701], ["Sc", 0.6036, 0.2175, 0.3657], ["O", 0.5886, 0.8279, 0.6288], ["O", 0.1508, 0.0092, 0.2968], ["O", 0.3015, 0.9956, 0.4827], ["O", 0.5971, 0.1212, 0.8036], ["O", 0.3724, 0.6453, 0.5024], ["O", 0.4847, 0.7104, 0.3095], ["Sc", 0.4213, 0.4106, 0.8156], ["O", 0.8168, 0.3406, 0.3486], ["O", 0.0637, 0.1173, 0.739], ["O", 0.0642, 0.9271, 0.4105], ["Y", 0.6924, 0.5103, 0.4512], ["O", 0.6394, 0.0688, 0.3375], ["O", 0.1749, 0.2368, 0.4108], ["Y", 0.012, 0.5075, 0.3994], ["Sc", 0.0794, 0.5242, 0.8204], ["O", 0.4884, 0.8923, 0.8598], ["O", 0.2296, 0.2805, 0.6388], ["O", 0.8899, 0.5644, 0.5083], ["O", 0.5281, 0.5937, 0.8643], ["Sc", 0.0658, 0.2652, 0.5996], ["Y", 0.7089, 0.0294, 0.5912], ["O", 0.7311, 0.358, 0.7304], ["Sc", 0.5356, 0.8769, 0.3574], ["O", 0.9068, 0.0462, 0.6195], ["Y", 0.2672, 0.6331, 0.3121], ["O", 0.5891, 0.0994, 0.5403], ["O", 0.7125, 0.0015, 0.7307], ["O", 0.7229, 0.941, 0.5147], ["O", 0.7126, 0.1737, 0.6469], ["O", 0.4671, 0.2807, 0.8569], ["O", 0.4782, 0.2029, 0.6796], ["Y", 0.595, 0.7433, 0.4735], ["O", 0.3371, 0.3608, 0.3214], ["O", 0.2283, 0.7243, 0.8016], ["O", 0.0886, 0.4984, 0.7421], ["O", 0.8946, 0.4436, 0.84], ["O", 0.0206, 0.0667, 0.5031], ["O", 0.6556, 0.8067, 0.3895], ["O", 0.3702, 0.2702, 0.4723], ["O", 0.6048, 0.4002, 0.3729], ["O", 0.4147, 0.893, 0.7239], ["Y", 0.2274, 0.9259, 0.3619], ["Y", 0.3888, 0.6787, 0.8487], ["O", 0.5168, 0.8991, 0.4404], ["O", 0.1039, 0.475, 0.5963], ["O", 0.145, 0.732, 0.4278], ["Sc", 0.9038, 0.0909, 0.6974], ["O", 0.188, 0.3245, 0.5305], ["Y", 0.5896, 0.1116, 0.717], ["Y", 0.3186, 0.8011, 0.4783], ["Sc", 0.581, 0.6288, 0.342], ["O", 0.1888, 0.5756, 0.889], ["Y", 0.2572, 0.1318, 0.6945], ["Sc", 0.6589, 0.9605, 0.8133], ["O", 0.0463, 0.5848, 0.3165], ["O", 0.4172, 0.5466, 0.5984], ["O", 0.6182, 0.204, 0.4413], ["O", 0.3873, 0.1369, 0.3729], ["Sc", 0.4744, 0.1764, 0.4951], ["Y", 0.3498, 0.9501, 0.8148], ["O", 0.8277, 0.4503, 0.2434], ["O", 0.321, 0.635, 0.6817], ["Y", 0.5754, 0.4236, 0.7067], ["Y", 0.0371, 0.9684, 0.7989], ["Sc", 0.9938, 0.2199, 0.4821], ["Y", 0.221, 0.4129, 0.7159], ["Y", 0.2725, 0.4602, 0.4547], ["O", 0.8334, 0.7276, 0.6191], ["Y", 0.7042, 0.7124, 0.7841], ["O", 0.909, 0.797, 0.749], ["Sc", 0.2154, 0.7088, 0.7204], ["O", 0.3851, 0.1602, 0.5731], ["O", 0.3478, 0.8399, 0.3399], ["Sc", 0.9744, 0.787, 0.6757], ["Y", 0.6041, 0.2567, 0.6023], ["Y", 0.1164, 0.1833, 0.3259], ["O", 0.8455, 0.1603, 0.4296], ["O", 0.0011, 0.2779, 0.3014], ["O", 0.8119, 0.9177, 0.8243], ["O", 0.6036, 0.6457, 0.7031], ["O", 0.5459, 0.7681, 0.7836], ["O", 0.047, 0.8511, 0.5283], ["O", 0.5947, 0.4564, 0.6215], ["O", 0.1707, 0.5262, 0.2375], ["Sc", 0.4033, 0.3169, 0.3913], ["Sc", 0.8394, 0.1658, 0.3495], ["Sc", 0.9704, 0.4258, 0.2675], ["O", 0.3702, 0.3403, 0.7405], ["O", 0.8728, 0.5867, 0.4034], ["O", 0.5855, 0.5025, 0.2795], ["Sc", 0.9891, 0.7454, 0.4595], ["O", 0.911, 0.0348, 0.3465], ["Sc", 0.6716, 0.07, 0.4712], ["O", 0.2209, 0.5342, 0.3864], ["O", 0.1831, 0.9618, 0.8634], ["O", 0.1331, 0.949, 0.6461], ["O", 0.811, 0.7575, 0.4571], ["Sc", 0.173, 0.085, 0.4619], ["O", 0.2873, 0.7877, 0.566], ["H", 0.6001, 0.538, 0.2439], ["H", 0.0911, 0.9521, 0.2693], ["H", 0.4103, 0.3891, 0.2952], ["H", 0.2058, 0.4862, 0.2135], ["H", 0.1553, 0.5212, 0.9207], ["H", 0.1656, 0.9434, 0.9009], ["H", 0.5658, 0.5849, 0.8972], ["H", 0.4202, 0.2209, 0.8861]]}, "structure_after_r2scan": {"lattice_angstrom": [[11.424, 0.0, 0.0], [-5.712, 9.894, 0.0], [0.0, 0.0, 25.195]], "sites_fractional": [["W", 0.1504, 0.5687, 0.0649], ["Se", 0.8157, 0.234, 0.9988], ["Se", 0.8171, 0.2346, 0.1319], ["W", 0.318, 0.9014, 0.0655], ["Se", 0.9835, 0.5674, 0.9986], ["Se", 0.9844, 0.5671, 0.1321], ["W", 0.1499, 0.0678, 0.0653], ["Se", 0.8162, 0.733, 0.9992], ["Se", 0.8166, 0.733, 0.1322], ["W", 0.3179, 0.3994, 0.0648], ["Se", 0.9823, 0.0653, 0.9987], ["Se", 0.9829, 0.0668, 0.1317], ["W", 0.4833, 0.7347, 0.0658], ["Se", 0.1492, 0.3989, 0.9996], ["Se", 0.1495, 0.3984, 0.1295], ["W", 0.4839, 0.2341, 0.0654], ["Se", 0.1498, 0.8999, 0.9998], ["Se", 0.1499, 0.9005, 0.1316], ["W", 0.6502, 0.5668, 0.0658], ["Se", 0.3171, 0.233, 0.9986], ["Se", 0.3171, 0.2338, 0.1317], ["W", 0.8165, 0.8998, 0.0655], ["Se", 0.4839, 0.568, 0.9996], ["Se", 0.4827, 0.5666, 0.1318], ["W", 0.6501, 0.0677, 0.0654], ["Se", 0.3182, 0.7358, 0.9992], ["Se", 0.3161, 0.7341, 0.1319], ["W", 0.8177, 0.4016, 0.0655], ["Se", 0.4838, 0.0675, 0.9988], ["Se", 0.484, 0.0679, 0.1319], ["W", 0.9826, 0.7323, 0.0655], ["Se", 0.6507, 0.401, 0.9991], ["Se", 0.6511, 0.4005, 0.1323], ["W", 0.9808, 0.231, 0.0648], ["Se", 0.6501, 0.9007, 0.9992], ["Se", 0.6502, 0.901, 0.1319], ["Y", 0.2313, 0.9614, 0.5718], ["Y", 0.8808, 0.9017, 0.5453], ["O", 0.5002, 0.5556, 0.421], ["Sc", 0.6099, 0.679, 0.6198], ["Y", 0.6942, 0.3614, 0.8159], ["O", 0.057, 0.4475, 0.4731], ["Y", 0.7921, 0.55, 0.3147], ["Y", 0.9231, 0.4465, 0.6791], ["O", 0.2812, 0.4922, 0.8014], ["Sc", 0.9608, 0.4602, 0.5417], ["O", 0.6224, 0.5076, 0.7912], ["Sc", 0.5195, 0.809, 0.7039], ["Y", 0.381, 0.3743, 0.566], ["Sc", 0.3012, 0.646, 0.5906], ["O", 0.2221, 0.0066, 0.7582], ["Sc", 0.8581, 0.8838, 0.3825], ["O", 0.6141, 0.399, 0.5248], ["O", 0.6692, 0.6796, 0.5393], ["O", 0.0438, 0.6815, 0.6807], ["O", 0.0035, 0.3037, 0.6772], ["O", 0.8303, 0.4532, 0.6024], ["O", 0.7871, 0.7376, 0.3305], ["O", 0.9007, 0.2558, 0.5464], ["Sc", 0.7679, 0.5755, 0.5694], ["Sc", 0.6049, 0.2388, 0.3641], ["O", 0.5922, 0.8499, 0.6282], ["O", 0.1479, 0.0254, 0.2963], ["O", 0.3019, 0.0165, 0.4813], ["O", 0.5963, 0.1403, 0.8022], ["O", 0.3747, 0.6668, 0.5015], ["O", 0.4834, 0.7292, 0.3088], ["Sc", 0.4205, 0.4296, 0.8136], ["O", 0.8208, 0.3623, 0.3455], ["O", 0.0649, 0.1348, 0.7378], ["O", 0.0649, 0.947, 0.4098], ["Y", 0.692, 0.5298, 0.4509], ["O", 0.6404, 0.089, 0.3374], ["O", 0.1777, 0.2583, 0.4094], ["Y", 0.0135, 0.5285, 0.3987], ["Sc", 0.0862, 0.5325, 0.8198], ["O", 0.4891, 0.9112, 0.859], ["O", 0.232, 0.3014, 0.6379], ["O", 0.8892, 0.5822, 0.5071], ["O", 0.5242, 0.6097, 0.8639], ["Sc", 0.0667, 0.2831, 0.5989], ["Y", 0.712, 0.051, 0.5895], ["O", 0.7317, 0.3767, 0.7289], ["Sc", 0.5335, 0.8961, 0.3563], ["O", 0.9094, 0.0676, 0.6184], ["Y", 0.2653, 0.6505, 0.3093], ["O", 0.592, 0.1216, 0.5388], ["O", 0.7118, 0.0191, 0.7298], ["O", 0.7255, 0.9635, 0.5129], ["O", 0.7143, 0.1938, 0.6458], ["O", 0.4565, 0.2907, 0.8511], ["O", 0.4781, 0.2212, 0.6792], ["Y", 0.5962, 0.7645, 0.4724], ["O", 0.3376, 0.3803, 0.3192], ["O", 0.2284, 0.7385, 0.804], ["O", 0.0924, 0.5196, 0.7405], ["O", 0.8979, 0.4468, 0.8367], ["O", 0.0238, 0.0873, 0.5021], ["O", 0.657, 0.8291, 0.3886], ["O", 0.3744, 0.2928, 0.4704], ["O", 0.6062, 0.4213, 0.3716], ["O", 0.4149, 0.9117, 0.726], ["Y", 0.2287, 0.9457, 0.3611], ["Y", 0.3885, 0.6981, 0.8482], ["O", 0.517, 0.9197, 0.4391], ["O", 0.1045, 0.4937, 0.5967], ["O", 0.1458, 0.7523, 0.4267], ["Sc", 0.9046, 0.1088, 0.6967], ["O", 0.19, 0.3452, 0.5294], ["Y", 0.5907, 0.1306, 0.7158], ["Y", 0.3197, 0.8217, 0.4772], ["Sc", 0.5825, 0.6514, 0.342], ["O", 0.1907, 0.5765, 0.8917], ["Y", 0.2565, 0.1504, 0.6934], ["Sc", 0.6593, 0.9794, 0.812], ["O", 0.0463, 0.6066, 0.3156], ["O", 0.4185, 0.5674, 0.5981], ["O", 0.6201, 0.2266, 0.4398], ["O", 0.3889, 0.1574, 0.3716], ["Sc", 0.4765, 0.1974, 0.4941], ["Y", 0.353, 0.97, 0.8131], ["O", 0.8244, 0.4698, 0.2423], ["O", 0.3223, 0.6579, 0.6806], ["Y", 0.5757, 0.4421, 0.7058], ["Y", 0.0381, 0.9872, 0.798], ["Sc", 0.9967, 0.2412, 0.4814], ["Y", 0.2242, 0.4345, 0.7127], ["Y", 0.2742, 0.4824, 0.4534], ["O", 0.8334, 0.7474, 0.6185], ["Y", 0.7046, 0.7317, 0.7831], ["O", 0.908, 0.8175, 0.7477], ["Sc", 0.2143, 0.7273, 0.7215], ["O", 0.3865, 0.1807, 0.5718], ["O", 0.3456, 0.8569, 0.3382], ["Sc", 0.9768, 0.8089, 0.6747], ["Y", 0.6053, 0.2773, 0.6014], ["Y", 0.118, 0.2024, 0.3242], ["O", 0.8489, 0.185, 0.4285], ["O", 0.0029, 0.2965, 0.2994], ["O", 0.8131, 0.9382, 0.8231], ["O", 0.6024, 0.6656, 0.7026], ["O", 0.5459, 0.7866, 0.7833], ["O", 0.0452, 0.8656, 0.528], ["O", 0.5963, 0.4771, 0.6209], ["O", 0.1611, 0.537, 0.2346], ["Sc", 0.4043, 0.3376, 0.3896], ["Sc", 0.8412, 0.1855, 0.3483], ["Sc", 0.9642, 0.4425, 0.2693], ["O", 0.3704, 0.3606, 0.7386], ["O", 0.8723, 0.6054, 0.4028], ["O", 0.5857, 0.5261, 0.279], ["Sc", 0.9889, 0.7646, 0.4581], ["O", 0.9134, 0.0562, 0.3455], ["Sc", 0.6732, 0.0917, 0.4691], ["O", 0.2217, 0.5549, 0.3846], ["O", 0.1916, 0.9923, 0.8625], ["O", 0.1327, 0.9711, 0.6438], ["O", 0.8124, 0.7794, 0.4567], ["Sc", 0.1758, 0.1071, 0.4599], ["O", 0.2872, 0.8077, 0.5648], ["H", 0.5975, 0.562, 0.2435], ["H", 0.0799, 0.9622, 0.2724], ["H", 0.4136, 0.4136, 0.2939], ["H", 0.185, 0.4732, 0.2208], ["H", 0.1628, 0.5061, 0.9178], ["H", 0.1705, 0.9649, 0.8991], ["H", 0.5619, 0.5976, 0.8961], ["H", 0.3936, 0.2197, 0.8743]]}, "definitions": "The barrier for holes is the channel's valence edge less the insulator's, and that for electrons is the insulator's conduction edge less the channel's. By our own rule, the glass's valence edge passes over one filled level for every 20 anions, which in oxides usually puts it 0.2 to 0.7 eV under the highest, and with nitrogen can put it further. Its conduction edge passes over up to as many empty levels that are spread over fewer than ten atoms.", "run_times": ["r²SCAN and HSE06 on the channel in our DFT code, 2 runs (3 to 12 atoms): 24 to 45 s each on 16 vCPUs (AMD EPYC, Intel Xeon).", "melt, quench and vibrations of the glass with PET-MAD, 6 runs (100 atoms): 1,968 to 2,043 s each on 4 vCPUs (AMD EPYC).", "r²SCAN relaxation of the glass in our DFT code, 6 runs (100 atoms): 74 to 296 s each on 16 vCPUs (AMD EPYC).", "levels of the glass in our DFT code, once with HSE06 and twice with dielectric-dependent PBE0, 6 runs (100 atoms): 212 to 437 s each on 16 vCPUs (AMD EPYC, Intel Xeon).", "melt and quench of the film with PET-MAD, 16 runs (132 atoms): 1,889 to 3,688 s each on 4 vCPUs (AMD EPYC).", "relaxation of the sheet on the film with PET-MAD and D3, 16 runs (168 atoms): 453 to 972 s each on 4 vCPUs (AMD EPYC).", "r²SCAN+rVV10 relaxation of the stack in our DFT code, 16 runs (168 atoms): 81 to 257 s each on 16 vCPUs (AMD EPYC, Intel Xeon)."]}